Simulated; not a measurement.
{"material": "amorphous SiO₂/largely crystalline HfO₂ with an oxide layer of Lu, at 3.6×10¹⁴ cations/cm²", "family": "thinner and thicker dipole layers between amorphous silica and largely crystalline hafnia", "design": {"dopant": "Lu", "codopant": null, "share": 50, "cations": 4}, "added_cations_1e14_per_cm2": {"Lu": 3.63}, "method": "Learned potentials made this structure. NEP89 quenched the two films, and PET-MAD relaxed them, and then, with every mass set to 25 u, melted the middle of the stack at 5000 K, held it at 3200 K for 4.5 ps, cooled it to 1400 K in 9 ps and then to 100 K, and relaxed it. r²SCAN at 500 eV (PAW, Γ point, dipole correction) then relaxed it for up to 12 steps, towards 0.12 eV/Å. Atoms tagged 0 stayed where the potentials put them, and those tagged 2 moved as one body. The undoped stacks' and crystalline oxides' values were calculated beforehand in the DFT code, with the same PAW files. A threshold shift is the vacuum step of a blank, which is the same stack with a layer of HfO₂, less this stack's. The blank's layer has as many cations as this one. What HSE06 adds to the blank is taken from a blank with eight. No cell was tested for whether bonds still join the silica to the hafnia.", "check_against_measurements": "At this dose the method failed its check. With La, Al and Y, mean shifts from the blank were 0.165 V off, where predicting no shift gives 0.166, though the three came out in the measured order. From the stack with no layer, which wasn't the check's zero, they were 0.05 V off. The measured values were interpolated or scaled from other doses, and the other elements and quantities are unchecked at this one. No measured shift was compared for Lu.", "limits": "There is no silicon channel, gate metal or fixed charge, and the layer was put at the interface by hand. The potentials have no explicit long-range electrostatics. PET-MAD's energies favour large dipoles more than r²SCAN's do, so it probably exaggerates differences between layers. The slab's free faces can set its gap. The melt's height is fixed by an assumed volume for each oxide, which the added thickness mostly repeats.", "note": "This is one small glass. Its step scatters from glass to glass by 0.6 to 1.2 V, depending on the layer, so only the mean of many is a prediction. A state's shares are as the DFT code divides it among the atoms, and another division would give other shares.", "zero_of_the_shifts": "The blank only adds HfO₂ to HfO₂, which should shift nothing, yet its vacuum step lies 0.21 ± 0.05 V from that of the stack with no layer, for an unknown cause. So the zero of these shifts is unsure by about that much, and those from the blank were mostly more negative than the measured ones. This layer's mean shift is negative from the blank and positive from the stack with no layer, so the calculation doesn't show which way it moves a threshold.", "threshold_shift_of_all_cells_V": {"mean": -0.047, "standard_error": 0.087, "cells": 128, "mean_from_the_stack_with_no_layer": 0.166}, "r2SCAN": {"vacuum_step_hafnia_less_silica_eV": -2.639, "slab_gap_eV": 3.251, "highest_filled_state_shares": {"Si": 0.03, "O": 0.92, "Hf": 0.0, "Lu": 0.05}, "lowest_empty_state_shares": {"Si": 0.0, "O": 0.39, "Hf": 0.61, "Lu": 0.0}, "threshold_shift_V": 0.231, "largest_force_left_eV_per_angstrom": 0.096, "dopants": {"Lu": {"effective_coordination_number": 4.76, "oxygen_bond_angstrom": 2.217, "share_of_its_oxygens_on_Si": 0.75, "share_of_its_oxygens_on_Hf": 0.31}}, "Si_O_Si_bridges": 39, "oxygens_on_one_Si": 18, "O_O_bonds": 0}, "structure_from_the_learned_potentials": {"cell_angstrom": [10.5, 10.5, 28.0], "elements": "Si O O O O O Si O O O O O Si Si O Si O O O Si O O O Si O Si Si Si O O Si Si O Si Si Si O O O Si Si O Si O O Si O O O O O Si O Si O O O O Si O Si O Si O O O O O O O O O O O O O O O Hf Hf O O O O O Hf Hf Hf Hf O O O O O O O Hf O Hf Hf O Hf O Hf Hf O O O O O Hf O O O O O O Hf O O O Hf O O Hf Hf O Hf O O Hf O Hf Hf O Hf O O O O O O Hf Hf O Lu Lu O Lu O Lu O O O", "tags": "1101111100111111100001001000011101100010000010000010101010100010111001111112221212212121112122112122222122211121121221121211111222122122111222111111111111", "positions_angstrom": [[9.344, 3.331, 11.173], [0.353, 6.283, 12.516], [5.498, 1.942, 7.84], [3.196, 7.454, 12.666], [5.628, 8.097, 11.891], [3.589, 7.653, 10.118], [2.461, 6.675, 9.505], [3.767, 3.279, 14.312], [8.62, 5.064, 6.74], [3.021, 6.167, 8.047], [4.754, 1.606, 12.526], [8.147, 8.434, 11.179], [4.022, 8.261, 11.547], [6.688, 8.949, 10.893], [1.558, 3.724, 12.543], [9.912, 0.479, 15.379], [3.016, 5.826, 14.821], [2.45, 4.68, 5.838], [6.457, 4.384, 8.069], [3.416, 8.642, 6.301], [3.221, 0.674, 7.48], [8.314, 5.976, 9.181], [1.993, 8.897, 7.097], [6.089, 3.212, 7.018], [8.444, 0.337, 16.135], [8.752, 9.887, 7.362], [2.376, 6.126, 6.532], [6.188, 8.374, 7.852], [5.011, 3.895, 6.014], [4.06, 1.445, 9.951], [1.108, 5.015, 11.732], [4.713, 0.636, 11.24], [9.232, 0.253, 6.063], [10.271, 3.64, 15.768], [4.237, 4.67, 14.888], [0.744, 7.982, 7.624], [3.233, 3.182, 7.833], [9.786, 8.64, 7.535], [1.071, 7.508, 9.168], [7.53, 5.58, 7.856], [8.826, 3.444, 6.642], [0.48, 1.343, 7.68], [0.002, 1.269, 6.121], [3.533, 9.895, 5.271], [2.19, 5.549, 10.621], [3.462, 3.5, 6.234], [7.404, 2.807, 6.17], [4.726, 8.61, 7.235], [8.807, 0.345, 8.682], [3.287, 2.171, 5.327], [2.01, 8.246, 14.83], [3.953, 1.818, 8.382], [9.468, 2.795, 12.687], [2.821, 0.724, 5.874], [10.346, 4.572, 10.737], [9.991, 2.781, 5.714], [6.221, 0.032, 11.04], [9.069, 2.975, 8.184], [3.284, 7.412, 14.28], [6.768, 6.92, 7.434], [9.789, 1.638, 8.741], [0.836, 6.633, 6.694], [4.049, 1.702, 14.015], [7.237, 9.408, 7.188], [3.721, 9.859, 11.504], [9.955, 2.023, 10.314], [7.953, 4.172, 11.316], [3.229, 7.18, 5.62], [1.272, 0.677, 5.36], [7.304, 5.626, 15.694], [6.089, 7.95, 17.424], [6.14, 8.567, 9.422], [9.016, 5.239, 19.139], [3.566, 5.329, 18.955], [9.108, 1.83, 19.079], [10.114, 5.376, 22.68], [2.057, 5.382, 22.719], [7.625, 3.634, 20.911], [1.971, 8.899, 16.755], [0.909, 0.127, 22.3], [9.833, 4.756, 14.711], [10.152, 3.626, 20.722], [2.058, 8.876, 22.719], [8.628, 7.03, 17.467], [4.859, 5.388, 22.661], [10.412, 0.257, 18.676], [3.49, 8.881, 21.184], [10.499, 3.462, 18.707], [2.257, 5.538, 17.138], [3.953, 8.86, 19.177], [4.86, 1.888, 22.662], [8.117, 6.383, 13.201], [10.151, 7.128, 20.723], [4.9, 7.133, 20.702], [0.966, 8.814, 18.581], [6.519, 3.183, 17.492], [8.742, 5.384, 21.207], [7.639, 2.664, 14.848], [8.742, 1.884, 21.207], [0.91, 7.129, 22.301], [7.627, 7.136, 20.911], [6.15, 0.136, 22.294], [4.859, 8.885, 22.658], [6.626, 7.017, 14.452], [0.911, 3.628, 22.302], [2.371, 0.128, 20.901], [4.899, 3.631, 20.706], [1.171, 3.911, 16.545], [10.23, 10.472, 13.93], [0.7, 6.885, 16.633], [6.152, 3.635, 22.294], [9.238, 3.681, 17.049], [3.285, 10.29, 17.031], [7.299, 5.386, 22.724], [4.052, 1.985, 18.945], [2.374, 3.631, 20.904], [10.114, 8.884, 22.679], [7.751, 8.929, 17.134], [0.997, 5.366, 18.725], [2.061, 1.877, 22.719], [5.125, 1.253, 15.169], [6.152, 7.136, 22.291], [6.122, 5.461, 18.688], [4.166, 4.51, 16.584], [4.775, 7.104, 18.567], [7.722, 5.118, 17.523], [6.38, 0.081, 17.616], [3.491, 1.881, 21.187], [7.302, 1.887, 22.729], [7.623, 0.137, 20.912], [4.89, 3.782, 18.498], [7.299, 8.887, 22.725], [3.49, 5.383, 21.187], [4.586, 0.108, 18.437], [2.371, 7.131, 20.9], [8.741, 8.887, 21.205], [8.888, 9.151, 18.874], [4.779, 7.82, 14.722], [1.114, 1.838, 18.648], [4.898, 0.134, 20.706], [10.119, 1.878, 22.675], [10.15, 0.124, 20.72], [10.279, 7.068, 18.565], [6.77, 1.651, 16.158], [0.309, 10.287, 16.591], [7.858, 4.174, 13.522], [8.881, 6.406, 11.057], [2.627, 1.0, 13.962], [0.851, 1.768, 13.173], [10.407, 2.098, 15.234], [10.003, 6.88, 14.42], [3.256, 7.306, 17.223], [5.522, 5.188, 14.062], [8.071, 8.234, 15.217]]}, "structure_after_r2SCAN": {"cell_angstrom": [10.5, 10.5, 28.0], "elements": "Si O O O O O Si O O O O O Si Si O Si O O O Si O O O Si O Si Si Si O O Si Si O Si Si Si O O O Si Si O Si O O Si O O O O O Si O Si O O O O Si O Si O Si O O O O O O O O O O O O O O O Hf Hf O O O O O Hf Hf Hf Hf O O O O O O O Hf O Hf Hf O Hf O Hf Hf O O O O O Hf O O O O O O Hf O O O Hf O O Hf Hf O Hf O O Hf O Hf Hf O Hf O O O O O O Hf Hf O Lu Lu O Lu O Lu O O O", "tags": "1101111100111111100001001000011101100010000010000010101010100010111001111112221212212121112122112122222122211121121221121211111222122122111222111111111111", "positions_angstrom": [[9.361, 3.362, 11.128], [0.402, 6.296, 12.486], [5.498, 1.942, 7.84], [3.241, 7.45, 12.591], [5.685, 8.103, 11.859], [3.618, 7.683, 10.065], [2.481, 6.693, 9.492], [3.804, 3.314, 14.234], [8.62, 5.064, 6.74], [3.021, 6.167, 8.047], [4.787, 1.622, 12.5], [8.206, 8.487, 11.127], [4.079, 8.268, 11.49], [6.735, 8.984, 10.866], [1.593, 3.733, 12.51], [9.94, 0.505, 15.283], [3.043, 5.856, 14.744], [2.45, 4.68, 5.838], [6.457, 4.384, 8.069], [3.416, 8.642, 6.301], [3.221, 0.674, 7.48], [8.327, 6.0, 9.165], [1.993, 8.897, 7.097], [6.089, 3.212, 7.018], [8.484, 0.366, 16.056], [8.752, 9.887, 7.362], [2.376, 6.126, 6.532], [6.188, 8.374, 7.852], [5.011, 3.895, 6.014], [4.066, 1.446, 9.951], [1.146, 5.025, 11.702], [4.754, 0.648, 11.219], [9.232, 0.253, 6.063], [10.306, 3.648, 15.672], [4.266, 4.704, 14.805], [0.744, 7.982, 7.624], [3.233, 3.182, 7.833], [9.786, 8.64, 7.535], [1.077, 7.513, 9.174], [7.53, 5.58, 7.856], [8.826, 3.444, 6.642], [0.48, 1.343, 7.68], [0.002, 1.269, 6.121], [3.533, 9.895, 5.271], [2.233, 5.567, 10.613], [3.462, 3.5, 6.234], [7.404, 2.807, 6.17], [4.726, 8.61, 7.235], [8.807, 0.345, 8.682], [3.287, 2.171, 5.327], [2.048, 8.275, 14.742], [3.953, 1.818, 8.382], [9.485, 2.845, 12.65], [2.821, 0.724, 5.874], [10.381, 4.591, 10.706], [9.991, 2.781, 5.714], [6.269, 0.059, 11.039], [9.069, 2.975, 8.184], [3.317, 7.435, 14.199], [6.768, 6.92, 7.434], [9.789, 1.638, 8.741], [0.836, 6.633, 6.694], [4.051, 1.731, 13.966], [7.237, 9.408, 7.188], [3.778, 9.864, 11.495], [9.998, 2.039, 10.308], [7.966, 4.186, 11.246], [3.229, 7.18, 5.62], [1.272, 0.677, 5.36], [7.328, 5.666, 15.617], [6.129, 7.963, 17.317], [6.144, 8.596, 9.42], [9.072, 5.256, 19.041], [3.622, 5.353, 18.864], [9.171, 1.858, 18.987], [10.204, 5.403, 22.583], [2.147, 5.409, 22.622], [7.715, 3.661, 20.814], [2.009, 8.93, 16.652], [0.999, 0.153, 22.202], [9.838, 4.778, 14.646], [10.242, 3.652, 20.625], [2.148, 8.902, 22.622], [8.664, 7.05, 17.386], [4.949, 5.415, 22.564], [10.469, 0.285, 18.572], [3.58, 8.908, 21.087], [10.558, 3.496, 18.6], [2.299, 5.565, 17.049], [4.03, 8.887, 19.084], [4.95, 1.914, 22.565], [8.143, 6.414, 13.139], [10.241, 7.155, 20.626], [4.99, 7.16, 20.605], [1.022, 8.845, 18.487], [6.557, 3.196, 17.401], [8.832, 5.41, 21.11], [7.653, 2.682, 14.774], [8.832, 1.911, 21.109], [1.0, 7.155, 22.204], [7.717, 7.162, 20.814], [6.24, 0.163, 22.197], [4.949, 8.912, 22.561], [6.65, 7.062, 14.369], [1.001, 3.654, 22.204], [2.461, 0.155, 20.804], [4.989, 3.658, 20.609], [1.202, 3.947, 16.448], [10.226, 10.48, 13.833], [0.73, 6.918, 16.543], [6.242, 3.662, 22.197], [9.276, 3.686, 16.958], [3.308, 10.324, 16.956], [7.389, 5.412, 22.627], [4.104, 2.012, 18.868], [2.464, 3.658, 20.807], [10.204, 8.911, 22.581], [7.788, 8.951, 17.051], [1.052, 5.402, 18.639], [2.151, 1.904, 22.622], [5.118, 1.274, 15.13], [6.242, 7.162, 22.194], [6.167, 5.48, 18.582], [4.203, 4.547, 16.496], [4.821, 7.127, 18.464], [7.766, 5.127, 17.424], [6.418, 0.092, 17.534], [3.581, 1.907, 21.09], [7.392, 1.914, 22.632], [7.714, 0.164, 20.815], [4.94, 3.805, 18.396], [7.389, 8.914, 22.628], [3.58, 5.41, 21.089], [4.624, 0.138, 18.338], [2.461, 7.158, 20.802], [8.832, 8.913, 21.108], [8.952, 9.155, 18.796], [4.799, 7.859, 14.66], [1.165, 1.862, 18.533], [4.988, 0.161, 20.608], [10.209, 1.904, 22.578], [10.24, 0.151, 20.623], [10.322, 7.104, 18.463], [6.792, 1.659, 16.072], [0.344, 10.299, 16.483], [7.848, 4.2, 13.448], [8.927, 6.454, 11.011], [2.619, 1.047, 13.898], [0.85, 1.738, 12.997], [10.444, 2.11, 15.147], [10.028, 6.897, 14.358], [3.285, 7.338, 17.145], [5.546, 5.235, 13.984], [8.085, 8.279, 15.144]]}, "run_times": ["melt and quench of 2 cells with the learned potential PET-MAD, 64 runs (154 atoms): 1,735 to 4,875 s each on 4 vCPUs (AMD EPYC, Intel Xeon).", "r²SCAN relaxation, 128 runs (154 atoms): 93 to 988 s each on 16 vCPUs (AMD EPYC, Intel Xeon).", "HSE06 single point, 4 runs (154 atoms): 385 to 633 s each on 16 vCPUs (AMD EPYC, Intel Xeon)."]}